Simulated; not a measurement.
{"material": "rutile TiO₂ with 2 Gd for Ti and 1 O vacancy in 8 formula units, in the lowest arrangement found, stress-free", "wanted": "its permittivity, soft modes and gap, as a capacitor's dielectric", "series": ["rutile TiO₂ with 2 M for Ti and 1 O vacancy in 8 formula units, in the lowest arrangement found, stress-free: M changes", "rutile TiO₂ with n times 2 Gd for Ti and 1 O vacancy, in the lowest arrangement found, stress-free: the share changes"], "method": "Plane-wave PAW DFT in VASP 6.6.1 (a patched build, r10 and r13), at 0 K and without spin, in a neutral periodic cell, Ti₆Gd₂O₁₅. It has a cutoff of 600 eV, mostly the GW potentials, a correction for Pulay stress, and 16 k-points, moved a quarter of a step off Γ. The 4f shell of Gd is held in the core. The learned potential PET-MAD relaxed all 16 distinct arrangements of the added and missing atoms. It then searched for distortions from 190 shaken starts, and PBEsol relaxed its lowest minimum. The arrangements had two searches, of which the second and longer favoured symmetric ones, and replaced the first only if PBEsol put it 3 meV per formula unit lower. As the cell repeats, its added Gd atoms form endless sheets of sites under 4.7 Å apart. Each functional relaxed the atoms and the lattice itself, and went on downhill wherever a vibration at Γ was unstable, alone or with a strain, whose stiffness was taken from the learned potential. So only distortions with this cell's period were tried. Force constants are by central differences: along all 66 directions in PBEsol, and along the soft and polar ones (13 in r²SCAN+rVV10 and 18 in the LDA) in the others, with PBEsol's between the rest. Optical permittivities and Born charges are by perturbation theory, which VASP doesn't have for meta-GGAs. So each permittivity that is labelled r²SCAN+rVV10 has that functional's structure and forces, but PBEsol's optical part and Born charges on that structure. For fields of 1 MV/cm, the atoms are relaxed at fixed strain under the field's forces on their zero-field Born charges, with the symmetry that the field leaves. Gaps are on a finer mesh through Γ. A hybrid's is for the r²SCAN+rVV10 structure, as PBEsol's gap there plus the hybrid's change from it on a coarse mesh. The dielectric-dependent hybrid is PBE0 with its share of exact exchange set to 1 over PBEsol's mean optical permittivity there.", "definitions": "Permittivities are relative and at fixed strain, for one domain with classical ions at 0 K, and have no part from moving walls, hopping defects or carriers. a, b and c are the conventional axes of the ideal rutile structure, as this cell deforms them. Where it shears them, values along a, b and c are along the three perpendicular directions that lie nearest to them. A mean is a third of the trace. A numerical range is for every force constant being 0.1 eV/Å² stiffer or softer, and a permittivity is given as over a value where a direction that carries a dipole is too flat to resolve. The permittivity between two fields is the change in electric displacement over the change in field, each applied to the relaxed cell. An axis's soft mode is the lowest transverse vibration that gives at least a tenth of the ions' permittivity along it, or else the one that gives most. Where several give about a tenth, a slight change in the forces can change which that is. A negative frequency is an imaginary one. A polar distortion is one that allows a polarisation which the ions on their ideal sites wouldn't, and may be only a dopant's off-centring. Shifts are from the nearest ideal sites, less the anions' mean shift. Their polarisation has no part from the electrons, and includes that of the atoms that move around a dopant or vacancy, which isn't ferroelectricity. Space groups hold within 0.012 Å, and coordinations are Hoppe's effective ones. A cell's framework is the bonds of the cations on Ti's sites, up to 1.3 times each one's mean length. The cell counts as its phase while it keeps most of the ideal framework's bonds, gains few others, and keeps roughly its shape, so it may be tilted, distorted, or rebuilt around a dopant.", "known_errors": ["Against measurements, where the first method is judged by marks that were set beforehand. In these checks alone, a cell with any polar distortion counts as having a 1/ε of 0, since none of the measured crystals is ferroelectric.", "1/ε of rutile, anatase, SnO₂ and GeO₂ at room temperature, in r²SCAN+rVV10, PBEsol and the LDA: 7 values are off by a mean 27%, 31% and 21%, or with signs −23%, −31% and −19% (mark 20%). That misses.", "1/ε of rutile, titanates and BaZrO₃ under 50 K, in r²SCAN+rVV10, PBEsol and the LDA: 6 values are off by a mean 32%, 49% and 31%, or with signs −27%, −49% and −2.7% (mark 20%). That misses.", "1/ε between undoped oxides or their axes, in r²SCAN+rVV10, PBEsol and the LDA: 20 changes are off by 23%, 24% and 26% of their mean size (mark 50%); the sign is right in 20, 20 and 20 of 20 (mark 80%). That passes. Scored again afterwards, with each polar cell's own permittivity: 20 changes are off by 24%, 26% and 26% of their mean size; the sign is right in 20, 19 and 20 of 20.", "1/ε with doping or alloying, in rutile, perovskites and MgO, where Al in rutile has only a sign, in r²SCAN+rVV10, PBEsol and the LDA: 7 changes are off by 132%, 122% and 136% of their mean size (mark 50%); the sign is right in 8, 5 and 7 of 10 (mark 80%). That misses. Scored again afterwards, with each polar cell's own permittivity: 7 changes are off by 62%, 72% and 63% of their mean size; the sign is right in 8, 6 and 7 of 10.", "SrTiO₃'s permittivity between ±1 MV/cm at room temperature, from a fit that is probably extrapolated, and which of two directions in rutile a field lowers more, in r²SCAN+rVV10, PBEsol and the LDA: 1 value is off by 39%, 54% and 17%, or with signs 39%, 54% and 17% (mark 30%); the sign is right in 1, 1 and 1 of 1 (mark 100%). That misses.", "Undoped oxides' soft modes at room temperature, in r²SCAN+rVV10, PBEsol and the LDA: 11 values are off by a mean 17%, 27% and 15%, or with signs −14%, −27% and −9% (mark 15%). That misses.", "Undoped oxides' lattice constants at room temperature, in r²SCAN+rVV10, PBEsol and the LDA: 12 values are off by a mean 0.2%, 0.3% and 1.2%, or with signs −0.2%, −0.3% and −1.2% (mark 0.5%). That passes.", "Undoped oxides' optical permittivity, which for the first method is PBEsol's on its structure, in r²SCAN+rVV10, PBEsol and the LDA: 7 values are off by a mean 15%, 16% and 15%, or with signs 15%, 16% and 15% (mark 10%). That misses.", "Undoped oxides' gaps, mostly optical ones, in HSE06, the dielectric-dependent hybrid, r²SCAN+rVV10, PBEsol and the LDA: 18 values are off by a mean 8%, 6%, 29%, 42% and 40%, or with signs −2.6%, 3.0%, −29%, −42% and −40% (mark 10%); 11 changes are off by 38%, 20%, 38%, 48% and 43% of their mean size (mark 50%); the sign is right in 10, 11, 10, 9 and 10 of 11 (mark 80%). That passes.", "Undoped rutile TiO₂ is much too soft here. Its permittivity in r²SCAN+rVV10 is about 270 along a and 440 along c, against a measured 90 and 167 at room temperature, and 115 and 251 at 4 K (Samara and Peercy). So it probably turns polar too readily with strain or dopants. In PBEsol even the stress-free crystal distorts, by its vibration at (½, ½, ¼), which the real one doesn't.", "A ferroelectric cell's permittivity is that of one frozen domain. So a dopant or strain that makes it more polar can lower it here, and yet raise it at room temperature, by bringing the Curie point nearer. No such permittivity has a check against measurements.", "A finer k-mesh moved a soft mode's force constant by up to 0.1 eV/Å² in rutile, anatase and SrTiO₃, which is about 3% of a permittivity of 100, and 30% of one of 1,000. Equivalent axes can differ by as much. Four cases were repeated whole on finer meshes, which moved their gaps by under 1%.", "In the first 63 repeats in Quantum ESPRESSO, with other potentials, PBEsol's 1/ε differed by a median 3%. Soft crystals differed more: KTaO₃'s permittivity was about 330 here and 2,500 there, and BaO's 109 and 75.", "A doped cell is one arrangement, and not an average over them. So the arrangement, and the cell's shape, can decide the sign of a change, and of a trend with the share.", "The learned potential slightly favours polar forms. Of the first 135 cells that were searched again from another seed, two ended lower, by 1 and 4 meV per formula unit. "], "doubts": ["Some of these results are doubtful; see the notes after them."], "static_permittivity_along_a_b_c": {"r²SCAN+rVV10": [30.1, 30.1, 52.4], "PBEsol": [31.8, 31.8, 52.9], "LDA": [26.7, 26.7, 49.6]}, "mean_static_permittivity": {"r²SCAN+rVV10": 37.5, "PBEsol": 38.8, "LDA": 34.3}, "principal_static_permittivities": {"r²SCAN+rVV10": [13.9, 46.0, 52.8], "PBEsol": [14.2, 49.5, 52.9], "LDA": [14.1, 38.8, 50.0]}, "optical_permittivity_along_a_b_c": {"PBEsol on the r²SCAN+rVV10 structure": [5.33, 5.33, 5.91], "PBEsol": [5.31, 5.31, 5.91], "LDA": [5.42, 5.42, 6.0]}, "along c (the most polarisable axis in PBEsol)": {"static_permittivity's_numerical_range": {"r²SCAN+rVV10": [50.1, 55.2], "PBEsol": [50.6, 55.6], "LDA": [47.0, 53.4]}, "permittivity_between_fields_of_±1_MV_per_cm": {"r²SCAN+rVV10": 52.7, "PBEsol": 52.9, "LDA": 49.9}, "polarisation_gained_in_each_field_uC_per_cm2": {"r²SCAN+rVV10": [4.57, 4.57], "PBEsol": [4.59, 4.59], "LDA": [4.33, 4.33]}, "energy_stored_in_each_field_J_per_cm3": {"r²SCAN+rVV10": [2.29, 2.29], "PBEsol": [2.28, 2.28], "LDA": [2.18, 2.18]}}, "soft_mode_along_a_b_c_per_cm": {"r²SCAN+rVV10": [249, 249, 93], "PBEsol": [58, 58, 97], "LDA": [246, 246, 87]}, "its_share_of_the_ions'_permittivity": {"r²SCAN+rVV10": [0.22, 0.22, 0.26], "PBEsol": [0.17, 0.17, 0.38], "LDA": [0.17, 0.17, 0.24]}, "the_cell's_lowest_and_highest_optical_vibration_per_cm": {"PBEsol": [12, 814]}, "gap_eV": {"r²SCAN+rVV10": 2.97, "PBEsol": 2.61, "LDA": 2.52, "HSE06": 4.19, "dielectric-dependent hybrid": 4.27}, "dielectric-dependent_hybrid's_share_of_exact_exchange": 0.181, "space_group": {"r²SCAN+rVV10": "C2, whose arrangement is itself polar", "PBEsol": "Imm2, whose arrangement is itself polar", "LDA": "C2, whose arrangement is itself polar"}, "a_b_c_A": {"r²SCAN+rVV10": [4.767, 4.767, 3.158], "PBEsol": [4.781, 4.781, 3.143], "LDA": [4.718, 4.718, 3.121]}, "angles_deg": {"r²SCAN+rVV10": [90.2, 89.8, 83.2], "PBEsol": [90.0, 90.0, 83.1], "LDA": [90.3, 89.7, 83.3]}, "volume_per_formula_unit_A3": {"r²SCAN+rVV10": 35.63, "PBEsol": 35.65, "LDA": 34.51}, "mean_polar_shift_of_Ti_along_a_b_c_A": {"r²SCAN+rVV10": [0.085, 0.085, 0.0], "PBEsol": [0.086, 0.086, 0.0], "LDA": [0.081, 0.081, 0.0]}, "polarisation_of_the_ions'_shifts_by_formal_charges_uC_per_cm2": {"r²SCAN+rVV10": 9.9, "PBEsol": 9.7, "LDA": 9.2}, "saddles_that_it_left": {"r²SCAN+rVV10": ["Imm2, with a vibration that is unstable only if the strain follows, for a gain of 0.09 meV per formula unit"], "LDA": ["Imm2, with a vibration of 20i per cm, for a gain of 1.51 meV per formula unit"]}, "what_explains_them_in_r²SCAN+rVV10": {"by_element": {"Ti": {"mean_bond_A": 1.902, "shortest_bond_A": 1.763, "coordination": 4.8, "largest_shift_A": 0.46, "mean_PBEsol_born_charge_along_a_b_c_e": [5.13, 5.13, 5.89]}, "Gd": {"mean_bond_A": 2.266, "shortest_bond_A": 2.205, "coordination": 5.9, "largest_shift_A": 0.22, "mean_PBEsol_born_charge_along_a_b_c_e": [4.11, 4.11, 4.86]}, "O": {"largest_shift_A": 0.36, "mean_PBEsol_born_charge_along_a_b_c_e": [-2.6, -2.6, -3.0]}}, "framework's_bonds": {"ideal": 45, "lost": 1, "new": 0}, "cations_on_the_sites_beside_each_anion_vacancy": ["Ti Ti Ti"], "valence_edge": {"over_the_mean_potential_at_the_oxygen_cores_eV": 122.41, "elements'_shares": {"O": 0.99}}, "conduction_edge": {"over_the_mean_potential_at_the_oxygen_cores_eV": 125.38, "elements'_shares": {"Ti": 0.93, "O": 0.05}}}, "changes": {"from": "rutile TiO₂, stress-free", "1000 over the mean static permittivity": {"r²SCAN+rVV10": 23.5, "PBEsol": 23.6, "LDA": 25.0, "methods_agree_on_the_sign": "yes"}, "the permittivity between fields of ±1 MV/cm along the most polarisable axis": {"r²SCAN+rVV10": -251.3, "PBEsol": -362.1, "LDA": -222.1, "methods_agree_on_the_sign": "yes"}, "the gap, in eV": {"r²SCAN+rVV10": 0.76, "PBEsol": 0.74, "LDA": 0.68, "HSE06": 0.79, "dielectric-dependent hybrid": 1.27, "methods_agree_on_the_sign": "yes"}}, "r²SCAN+rVV10_structure": {"cell_A": [[5.04, 5.04, 0.0], [4.477, -4.477, 0.016], [-4.77, -0.271, -6.324]], "fractional_positions": {"Ti": "0.3574 0.8876 0.7832; 0.0742 0.6124 0.2168; 0.8817 0.3695 0.7305; 0.3118 0.2500 0.5000; 0.6511 0.1305 0.2695; 0.8126 0.7500 0.5000", "Gd": "0.9717 0.0194 0.0008; 0.4709 0.4806 0.9992", "O": "0.3766 0.1326 0.7081; 0.3738 0.5693 0.7220; 0.0678 0.7500 0.5000; 0.1685 0.3674 0.2919; 0.1518 0.9307 0.2780; 0.1486 0.4900 0.9862; 0.8440 0.0561 0.7061; 0.8546 0.6621 0.7193; 0.5618 0.2500 0.5000; 0.9295 0.2500 0.5000; 0.6379 0.4439 0.2939; 0.3028 0.0112 0.9949; 0.6624 0.0100 0.0138; 0.6353 0.8379 0.2807; 0.8079 0.4888 0.0051"}}, "notes_on_the_results": {"doubts": ["In PBEsol a vibration is so flat that the space group, and the directions of any tilts or polarisation, aren't settled."]}, "run_times": ["a search with the learned potential PET-MAD, 4 runs (23 atoms): 110 to 202 s each on 16 vCPUs (AMD EPYC).", "a search with the learned potential PET-MAD, 4 runs (23 atoms): 164 to 293 s each on 32 vCPUs (AMD EPYC, Intel Xeon).", "PBEsol relaxation in VASP, 13 runs (23 atoms): 84 to 1,213 s each on 16 vCPUs (AMD EPYC, Intel Xeon).", "PBEsol forces on displaced atoms in VASP, 9 runs (23 atoms): 811 to 1,431 s each on 16 vCPUs (AMD EPYC).", "r²SCAN+rVV10 relaxation in VASP, 11 runs (23 atoms): 304 to 1,315 s each on 16 vCPUs (AMD EPYC, Intel Xeon).", "PBEsol permittivity and Born charges by perturbation theory in VASP, 3 runs (23 atoms): 508 to 1,568 s each on 16 vCPUs (AMD EPYC, Intel Xeon).", "r²SCAN+rVV10 forces on displaced atoms in VASP, 22 runs (23 atoms): 405 to 1,336 s each on 16 vCPUs (AMD EPYC, Intel Xeon).", "LDA relaxation in VASP, 7 runs (23 atoms): 85 to 633 s each on 16 vCPUs (AMD EPYC, Intel Xeon).", "LDA forces on displaced atoms in VASP, 9 runs (23 atoms): 114 to 1,273 s each on 16 vCPUs (AMD EPYC, Intel Xeon).", "r²SCAN+rVV10 relaxation under constant forces in VASP (23 atoms): 1,138 s on 16 vCPUs (Intel Xeon).", "r²SCAN+rVV10 levels on a fine mesh in VASP (23 atoms): 428 s on 16 vCPUs (Intel Xeon).", "PBEsol relaxation under constant forces in VASP (23 atoms): 406 s on 16 vCPUs (AMD EPYC).", "PBEsol levels on a fine mesh in VASP, 5 runs (23 atoms): 240 to 396 s each on 16 vCPUs (AMD EPYC).", "LDA permittivity and Born charges by perturbation theory in VASP (23 atoms): 1,105 s on 16 vCPUs (Intel Xeon).", "LDA relaxation under constant forces in VASP (23 atoms): 337 s on 16 vCPUs (AMD EPYC).", "LDA levels on a fine mesh in VASP (23 atoms): 247 s on 16 vCPUs (AMD EPYC).", "HSE06 single point in VASP, 4 runs (23 atoms): 695 to 728 s each on 32 vCPUs (AMD EPYC).", "dielectric-dependent hybrid single point in VASP (23 atoms): 570 s on 32 vCPUs (Intel Xeon).", "a relaxation with the learned potential PET-MAD, 2 runs (23 atoms): 41 to 52 s each on 8 vCPUs (Intel Xeon)."]}